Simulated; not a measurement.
{"formula": "La4CuMn3O12", "space_group": "P-1", "property": "orbital make-up of the electronic states", "method": {"name": "r²SCAN+U (U = 3 eV on Cu and 1.7 eV on Mn), with Löwdin's projections of the states", "program": "our DFT code", "known_error": "In our tests on eleven compounds of Cr to Ni, VASP's U, which acts on other orbitals than our DFT code's, gave the d states 1 to 9 points more of the valence edge, in one made the lowest empty state another band's, and moved the d states' centre up by up to 0.4 eV and the anion's p down by up to 0.6 in the five where those were compared, while another choice of orbitals often changes a share by 10 to 60% of itself."}, "notes": ["Our DFT code projects the states on free atoms' orbitals, made orthogonal by Löwdin's method, and our own script averages over energy, so counts and shares are approximate.", "A shell's centre is the mean energy of the middle 80% of its filled states, over all its element's atoms, and its marks are the means around their 10% and 90% points. Its count includes its share of the bonds, so a formally empty shell has one too.", "What a shell has below the lowest energy that is counted, as in the 2s bands of N, O and F, is left out, so its count can be short.", "Energies are from the Fermi level, and states are counted down to −12 eV. A shell may have gaps between its marks, so its centre is a mean and needn't be a level. Weight in a distant band can pull a mark far out, and the centre too.", "The U lowers the filled states of the shell that it acts on and raises the empty ones, so these figures depend on its size.", "Densities of states are of both spins, and are converged to about 5%, except beside narrow peaks and in dips. Those at the Fermi level are averaged over about 0.1 eV, so beside a steep edge they take in its tail.", "The rest of the states lies in shells that aren't named, such as most elements' outer s, or in no orbital, as between the atoms. Most metals' empty p shells aren't projected on, so their neighbours' counts and shares take in part of that weight.", "The d shell of La is wide enough to take in part of the neighbours' states, so its weight in the filled states and at the Fermi level can be too high.", "The f shell of La is empty in the free atom, so its count is mixed in from other states, and its weight in the filled states and at the Fermi level depends much on the projection.", "The remaining notes are on the crystal's structure and ground state.", "r²SCAN+U can choose the wrong magnetic order, or give one to a crystal that really has none."], "caution": "The crystal's structure or ground state is in some doubt; see the notes after the results.", "structure": {"cell": {"a": 5.551, "b": 5.591, "c": 7.732, "alpha": 90.21, "beta": 89.9, "gamma": 91.55}, "sites": [["La", "2i", 0.0088, 0.4616, 0.2463], ["La", "2i", 0.497, 0.968, 0.2464], ["Cu", "1a", 0, 0, 0], ["Mn", "1b", 0, 0, 0.5], ["Mn", "1e", 0.5, 0.5, 0], ["Mn", "1h", 0.5, 0.5, 0.5], ["O", "2i", 0.0695, 0.9896, 0.7479], ["O", "2i", 0.2333, 0.6968, 0.0387], ["O", "2i", 0.235, 0.71, 0.4631], ["O", "2i", 0.2735, 0.2154, 0.4614], ["O", "2i", 0.2976, 0.2215, 0.0393], ["O", "2i", 0.4245, 0.4873, 0.7552]], "relaxed_in": "r²SCAN+U (U = 3 eV on Cu and 1.7 eV on Mn)", "starting_structure": "a guess, made by putting other elements into another crystal's structure, and relaxing or resizing it with learned potentials"}, "values": {"filled_shells": {"La 5d": {"electrons_per_atom": 1.1, "centre_eV": -4.21, "lower_mark_eV": -6.2, "upper_mark_eV": -2.4}, "La 4f": {"electrons_per_atom": 0.2, "centre_eV": -3.27, "lower_mark_eV": -5.5, "upper_mark_eV": -2.1}, "Cu 3d": {"electrons_per_atom": 9.2, "centre_eV": -4.32, "lower_mark_eV": -6.2, "upper_mark_eV": -2.0}, "Mn 3d": {"electrons_per_atom": 4.9, "centre_eV": -4.57, "lower_mark_eV": -6.5, "upper_mark_eV": -1.7}, "O 2p": {"electrons_per_atom": 4.9, "centre_eV": -3.79, "lower_mark_eV": -6.1, "upper_mark_eV": -2.1}}, "states_at_the_fermi_level_per_eV_per_atom": 0.07, "mean_states_per_eV_per_atom_in_ranges_from_the_fermi_level": {"−1.5 to 0 eV": 0.11, "−0.3 to 0 eV": 0.053, "0 to 0.3 eV": 0.074, "0 to 1.5 eV": 0.091}, "shares_at_the_fermi_level_percent": {"Mn 3d": 41, "O 2p": 33, "Cu 3d": 16, "La 5d": 1, "the rest": 8}, "states_at_the_fermi_level_per_eV_per_atom_of_its_element": {"La 5d": 0.005, "La 4f": 0.002, "Cu 3d": 0.23, "Mn 3d": 0.19, "O 2p": 0.039}}, "ground_state": {"method": "r²SCAN+U", "program": "our DFT code", "energy_above_hull_meV_per_atom": 0, "magnetic_order": "ferrimagnetic", "kind_of_order_is_decided_in_this_method": false}, "notes_on_the_results": {"notes": ["Within 1.5 eV of the Fermi level the density of states, per eV and atom and averaged over about 0.1 eV, is highest (0.23) at the lower end of that range. Within 1.5 eV of the Fermi level it is lowest (0.048) at +1.15 eV.", "The remaining notes are on the crystal's structure and ground state.", "The electrons with a U may settle in several states, and this is the lowest that a search found in this cell.", "The crystal comes out as a metal with its U, which suits insulators: a U favours moments, and an order of charges or orbitals that would open a gap can be missed."]}, "run_times": {"this_property": ["Our DFT code, r²SCAN+U single point with density of states (20 atoms, 245 k-points, 1,296-point k-mesh for the density of states, spin-polarised): 6.9 min on 16 vCPUs (AMD EPYC)."]}}